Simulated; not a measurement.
{"formula": "V3Pd", "space_group": "Cmmm", "property": "orbital make-up of the electronic states", "method": {"name": "r²SCAN, with Löwdin's projections of the states", "program": "our DFT code", "known_error": "In our tests on 61 crystals, our DFT code and VASP agreed within 0.05 eV on a centre and 1 point on a share nine times in ten, but another choice of orbitals often changes a share by 10 to 60% of itself, and typically moves a centre by 0.1 eV, or by 0.3 for an early metal's d and 0.7 for a metal's p."}, "notes": ["Our DFT code projects the states on free atoms' orbitals, made orthogonal by Löwdin's method, and our own script averages over energy, so counts and shares are approximate.", "A shell's centre is the mean energy of the middle 80% of its filled states, over all its element's atoms, and its marks are the means around their 10% and 90% points. Its count includes its share of the bonds, so a formally empty shell has one too.", "Energies are from the Fermi level, and states are counted down to −12 eV, or −17 for V 3d. A shell may have gaps between its marks, so its centre is a mean and needn't be a level. Weight in a distant band can pull a mark far out, and the centre too.", "Densities of states are of both spins, and are converged to about 5%, except beside narrow peaks and in dips. Those at the Fermi level are averaged over about 0.1 eV, so beside a steep edge they take in its tail.", "The rest of the states lies in shells that aren't named, such as most elements' outer s, or in no orbital, as between the atoms. Most metals' empty p shells aren't projected on, so their neighbours' counts and shares take in part of that weight."], "caution": "The crystal's structure or ground state is in some doubt; see the notes after the results.", "structure": {"cell": {"a": 3.107, "b": 4.292, "c": 8.265}, "sites": [["V", "2a", 0, 0, 0], ["V", "4l", 0, 0.5, 0.2416], ["Pd", "2d", 0, 0, 0.5]], "relaxed_in": "r²SCAN", "starting_structure": "a guess, made by putting other elements into another crystal's structure, and relaxing or resizing it with learned potentials"}, "values": {"filled_shells": {"V 3d": {"electrons_per_atom": 3.9, "centre_eV": -1.6, "lower_mark_eV": -3.5, "upper_mark_eV": -0.4}, "Pd 4d": {"electrons_per_atom": 9.2, "centre_eV": -3.72, "lower_mark_eV": -5.3, "upper_mark_eV": -1.5}}, "states_at_the_fermi_level_per_eV_per_atom": 0.87, "mean_states_per_eV_per_atom_in_ranges_from_the_fermi_level": {"−1.5 to 0 eV": 1.27, "−0.3 to 0 eV": 0.87, "0 to 0.3 eV": 1.05, "0 to 1.5 eV": 0.92}, "shares_at_the_fermi_level_percent": {"V 3d": 76, "Pd 4d": 8, "the rest": 16}, "states_at_the_fermi_level_per_eV_per_atom_of_its_element": {"V 3d": 0.89, "Pd 4d": 0.29}}, "ground_state": {"method": "r²SCAN", "program": "our DFT code", "energy_above_hull_meV_per_atom": 46, "magnetic_order": "antiferromagnetic", "kind_of_order_is_decided_in_this_method": false}, "notes_on_the_results": {"notes": ["Within 1.5 eV of the Fermi level the density of states, per eV and atom and averaged over about 0.1 eV, is highest (1.61) at −1.10 eV. Within 1.5 eV of the Fermi level it is lowest (0.78) at +1.20 eV.", "The remaining notes are on the crystal's structure and ground state.", "Another structure of this formula, a measured one (COD 1523039) in space group Pm-3n, lies 42 meV per atom below the crystal.", "The magnetic order is undecided, since the lowest states are too close to rank with confidence. Only some starts reach its moments, and DFT often gives such a metal moments that the real one lacks, so this one's may not be real.", "In its magnetic order, a distortion strains the crystal by up to 0.4%, which is averaged out in the structure that is given."]}, "run_times": {"this_property": ["Our DFT code, r²SCAN single point with density of states (8 atoms, 14×14×14 k-mesh, 25×25×25 k-mesh for the density of states, spin-polarised): 5.4 min on 16 vCPUs (Intel Xeon)."]}}